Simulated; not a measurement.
{"formula": "MnSb2O6", "space_group": "P-31m", "property": "band gap and magnetic moments under pressure", "method": {"name": "r²SCAN+U (U = 1.7 eV on Mn), from cells of slightly less and more volume with the shape and atoms relaxed, at 0 K", "program": "dft", "known_error": "In our tests of r²SCAN on nine mostly stiff crystals without moments, the gap's dE/d ln V was on average 1.0 eV from the measured one and its dE/dP 7 meV per GPa, though a soft crystal's error per GPa can be many times that, and those tests say nothing of a magnet's slopes."}, "notes": ["The slopes leave out spin–orbit coupling, which can change them.", "The remaining notes are on the crystal's structure and ground state.", "A real form can lie above another if it is made at high pressure or temperature. DFT can also misrank two forms, as r²SCAN puts rutile above anatase, and hcp Co above bcc.", "In our tests on oxides of divalent Mn or Ni, the gap in r²SCAN with a U was mostly too narrow, by up to 1.8 eV.", "r²SCAN+U can choose the wrong magnetic order, or give one to a crystal that really has none."], "caution": "The crystal's structure or ground state is in some doubt; see the notes after the results.", "structure": {"cell": {"a": 5.219, "c": 4.66}, "sites": [["Mn", "1a", 0, 0, 0], ["Sb", "2d", "1/3", "2/3", 0.5], ["O", "6k", 0.3576, 0, 0.2698]], "relaxed_in": "r²SCAN+U (U = 1.7 eV on Mn)", "starting_structure": "a measured one from the Crystallography Open Database"}, "values": {"gap_slope_with_pressure_meV_per_GPa": -30.2, "gap_slope_with_log_volume_eV": 3.54, "least_direct_gap_slope_with_log_volume_eV": 3.54, "log_moment_slope_with_log_volume": 0.04, "hydrostatic_bulk_modulus_GPa": 117}, "ground_state": {"method": "r²SCAN+U", "program": "dft", "energy_above_hull_meV_per_atom": 27, "band_gap_eV": 2.06, "band_gap_with_spin_orbit_eV": 2.07, "magnetic_order": "antiferromagnetic"}, "notes_on_the_results": {"notes": ["With 2% less and more volume (steps of 0.02 in ln V), and the shape and atoms relaxed, in the same magnetic order, the pressure changes by +2.46 and −2.23 GPa, which is a bulk modulus of 117 GPa. Each 1% of volume changes a by 0.16% and c by 0.67%.", "The r²SCAN+U gap changes by −72 meV when squeezed and by +70 meV when stretched, so dE/d ln V is 3.54 eV and dE/dP is −30.2 meV per GPa.", "The gap stays direct, so the least direct gap has nearly the same slope.", "The integral of the spin density's size, which is 0.55 μB per atom, changes by −0.09% when squeezed and by +0.09% when stretched, so d ln m/d ln V is 0.04.", "The remaining notes are on the crystal's structure and ground state.", "The crystal lies 27 meV per atom above another structure of this formula, a measured one (COD 1530956) in space group P321.", "In rougher runs, whose k-points may differ, another magnetic order has nearly the lowest one's energy, and a gap in r²SCAN+U that is about 0.3 eV narrower."]}, "run_times": {"this_property": ["r²SCAN+U relaxation in a fixed cell, 5 runs (18 atoms, 196 k-points, spin-polarised): from 8 s (3 steps) to 12 s (4 steps) on 16 vCPUs (AMD EPYC), summing to 47 s.", "r²SCAN+U single point with band energies, 3 runs (18 atoms, 196 k-points, spin-polarised): from 7 s (bands at 28 k-points) to 9 s (bands at 24 k-points) on 16 vCPUs (AMD EPYC), summing to 25 s.", "Together these used 19 vCPU-minutes."]}}